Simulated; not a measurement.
{"series": "Permittivity and gap: perovskite LaMO₃, as a (001) film at −1% biaxial strain", "what_changes": "M", "about": "These values are gathered from the members' own records, and the series may have further members that aren't given here. A pair of members is compared in the methods that have both. The methods disagree on it if two put it in opposite orders, each by more than any stated margin, and it's otherwise too close to tell if one is within that margin. Signs are counted likewise. A percentage is null where the mean size is within the margin. Agreement between methods doesn't show that they're right.", "quantities": [{"quantity": "1000 over the static permittivity normal to the film", "methods_and_checks": ["DFT in VASP at 0 K, in small ordered cells, from structures that the learned potential PET-MAD proposed. Each functional has its own relaxations. A ferroelectric cell's permittivity is that of one frozen domain. So a dopant or strain that makes it more polar can lower it here, and yet raise it at room temperature, by bringing the Curie point nearer. No such permittivity has a check against measurements. Of the checks against measurements that bear on such cells, r²SCAN+rVV10 passed 2 and missed 1, as the members' records say."], "members": [{"member": "Al", "r²SCAN+rVV10": 36.8, "PBEsol": 36.6, "LDA": 38.8}, {"member": "Lu", "r²SCAN+rVV10": 34.5, "PBEsol": 33.1, "LDA": 34.9}, {"member": "Sc", "r²SCAN+rVV10": 32.7, "PBEsol": 30.7, "LDA": 32.8}], "agreement": {"margin": 0.5, "all methods": {"on_each_member's_sign": {"agree": 3, "disagree": 0}, "on_each_pair's_order": {"agree": 3, "disagree": 0}}, "PBEsol against r²SCAN+rVV10": {"on_each_member's_sign": {"agree": 3, "disagree": 0}, "on_each_pair's_order": {"agree": 3, "disagree": 0}, "mean_difference": -1.2, "mean_absolute_difference_as_percent_of_the_mean_size": 3.5, "mean_absolute_difference_in_changes_between_members_as_percent_of_their_mean_size": 43.9}, "LDA against r²SCAN+rVV10": {"on_each_member's_sign": {"agree": 3, "disagree": 0}, "on_each_pair's_order": {"agree": 3, "disagree": 0}, "mean_difference": 0.833, "mean_absolute_difference_as_percent_of_the_mean_size": 2.4, "mean_absolute_difference_in_changes_between_members_as_percent_of_their_mean_size": 46.3}}}, {"quantity": "1000 over the mean static permittivity", "methods_and_checks": ["DFT in VASP at 0 K, in small ordered cells, from structures that the learned potential PET-MAD proposed. Each functional has its own relaxations. A ferroelectric cell's permittivity is that of one frozen domain. So a dopant or strain that makes it more polar can lower it here, and yet raise it at room temperature, by bringing the Curie point nearer. No such permittivity has a check against measurements. Of the checks against measurements that bear on such cells, r²SCAN+rVV10 passed 2 and missed 1, as the members' records say."], "members": [{"member": "Al", "r²SCAN+rVV10": 40.0, "PBEsol": 38.7, "LDA": 41.2}, {"member": "Lu", "r²SCAN+rVV10": 35.4, "PBEsol": 32.9, "LDA": 34.7}, {"member": "Sc", "r²SCAN+rVV10": 35.0, "PBEsol": 32.9, "LDA": 34.8}], "agreement": {"margin": 0.5, "all methods": {"on_each_member's_sign": {"agree": 3, "disagree": 0}, "on_each_pair's_order": {"agree": 2, "disagree": 0, "too_close_to_tell": 1}}, "PBEsol against r²SCAN+rVV10": {"on_each_member's_sign": {"agree": 3, "disagree": 0}, "on_each_pair's_order": {"agree": 2, "disagree": 0, "too_close_to_tell": 1}, "mean_difference": -1.97, "mean_absolute_difference_as_percent_of_the_mean_size": 5.3, "mean_absolute_difference_in_changes_between_members_as_percent_of_their_mean_size": 24.0}, "LDA against r²SCAN+rVV10": {"on_each_member's_sign": {"agree": 3, "disagree": 0}, "on_each_pair's_order": {"agree": 2, "disagree": 0, "too_close_to_tell": 1}, "mean_difference": 0.1, "mean_absolute_difference_as_percent_of_the_mean_size": 1.9, "mean_absolute_difference_in_changes_between_members_as_percent_of_their_mean_size": 38.0}}}, {"quantity": "the permittivity between fields of ±1 MV/cm normal to the film", "methods_and_checks": ["DFT in VASP at 0 K, in small ordered cells, from structures that the learned potential PET-MAD proposed. Each functional has its own relaxations. For such cells it has no check against measurements."], "members": [{"member": "Al", "r²SCAN+rVV10": 27.2, "PBEsol": 27.4, "LDA": 25.8}, {"member": "Lu", "r²SCAN+rVV10": 29.2, "PBEsol": 30.4, "LDA": 28.8}, {"member": "Sc", "r²SCAN+rVV10": 30.5, "PBEsol": 32.8, "LDA": 30.8}], "agreement": {"margin": 0.9, "all methods": {"on_each_member's_sign": {"agree": 3, "disagree": 0}, "on_each_pair's_order": {"agree": 3, "disagree": 0}}, "PBEsol against r²SCAN+rVV10": {"on_each_member's_sign": {"agree": 3, "disagree": 0}, "on_each_pair's_order": {"agree": 3, "disagree": 0}, "mean_difference": 1.23, "mean_absolute_difference_as_percent_of_the_mean_size": 4.3, "mean_absolute_difference_in_changes_between_members_as_percent_of_their_mean_size": 63.6}, "LDA against r²SCAN+rVV10": {"on_each_member's_sign": {"agree": 3, "disagree": 0}, "on_each_pair's_order": {"agree": 3, "disagree": 0}, "mean_difference": -0.5, "mean_absolute_difference_as_percent_of_the_mean_size": 2.4, "mean_absolute_difference_in_changes_between_members_as_percent_of_their_mean_size": 51.5}}}, {"quantity": "the gap, in eV", "methods_and_checks": ["DFT in VASP at 0 K, in small ordered cells, from structures that the learned potential PET-MAD proposed. Each functional has its own relaxations, but for the hybrids and any G₀W₀, which are on the r²SCAN+rVV10 structures. Of the checks against measurements that bear on such cells, HSE06 passed 1 and missed none, as the members' records say."], "members": [{"member": "Al", "r²SCAN+rVV10": 3.86, "PBEsol": 3.35, "LDA": 3.36, "HSE06": 4.81, "dielectric-dependent hybrid": 5.19}, {"member": "Lu", "r²SCAN+rVV10": 5.13, "PBEsol": 4.51, "LDA": 4.45, "HSE06": 6.57, "dielectric-dependent hybrid": 6.96}, {"member": "Sc", "r²SCAN+rVV10": 4.52, "PBEsol": 3.94, "LDA": 3.89, "HSE06": 5.88, "dielectric-dependent hybrid": 6.06}], "agreement": {"margin": 0.02, "all methods": {"on_each_member's_sign": {"agree": 3, "disagree": 0}, "on_each_pair's_order": {"agree": 3, "disagree": 0}}, "PBEsol against r²SCAN+rVV10": {"on_each_member's_sign": {"agree": 3, "disagree": 0}, "on_each_pair's_order": {"agree": 3, "disagree": 0}, "mean_difference": -0.57, "mean_absolute_difference_as_percent_of_the_mean_size": 12.7, "mean_absolute_difference_in_changes_between_members_as_percent_of_their_mean_size": 8.7}, "LDA against r²SCAN+rVV10": {"on_each_member's_sign": {"agree": 3, "disagree": 0}, "on_each_pair's_order": {"agree": 3, "disagree": 0}, "mean_difference": -0.603, "mean_absolute_difference_as_percent_of_the_mean_size": 13.4, "mean_absolute_difference_in_changes_between_members_as_percent_of_their_mean_size": 14.2}, "HSE06 against r²SCAN+rVV10": {"on_each_member's_sign": {"agree": 3, "disagree": 0}, "on_each_pair's_order": {"agree": 3, "disagree": 0}, "mean_difference": 1.25, "mean_absolute_difference_as_percent_of_the_mean_size": 27.8, "mean_absolute_difference_in_changes_between_members_as_percent_of_their_mean_size": 38.6}, "dielectric-dependent hybrid against r²SCAN+rVV10": {"on_each_member's_sign": {"agree": 3, "disagree": 0}, "on_each_pair's_order": {"agree": 3, "disagree": 0}, "mean_difference": 1.57, "mean_absolute_difference_as_percent_of_the_mean_size": 34.8, "mean_absolute_difference_in_changes_between_members_as_percent_of_their_mean_size": 39.4}}}]}